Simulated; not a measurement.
{"formula": "C3H7Br2NO2Pb", "space_group": "P2_1/c", "property": "spin–orbit splittings at the band edges", "method": {"name": "r²SCAN with spin–orbit coupling", "program": "dft", "known_error": "In our tests on 11 semiconductors with no atom heavier than tellurium, r²SCAN's split-off energies were typically 5% under the measured ones (in Carrier and Wei, arXiv:cond-mat/0403409), while its gaps are usually too narrow, and its spin splittings have had only one test against measurement (Sakano et al., arXiv:1205.3005)."}, "notes": ["The bands, and so the gap, were made self-consistent with spin–orbit coupling, with no atom moved.", "The crystal has an inversion, which with time reversal keeps every level twofold, so no band's spins are split.", "Coordinates of k are in the reciprocal axes of the conventional cell.", "The remaining notes are on the crystal's structure and ground state.", "The gap in r²SCAN+rVV10 is typically 20 to 30% too narrow, by our tests.", "With spin–orbit coupling a gap in r²SCAN+rVV10 is usually too narrow, so it needn't be nearer the real one than the gap without."], "structure": {"cell": {"a": 5.984, "b": 16.506, "c": 8.263, "beta": 100.39}, "sites": [["N", "4e", 0.1278, 0.1001, 0.3018], ["H", "4e", 0.0098, 0.7027, 0.1056], ["H", "4e", 0.0842, 0.0531, 0.2202], ["H", "4e", 0.1368, 0.5818, 0.9639], ["H", "4e", 0.1613, 0.6678, 0.2969], ["H", "4e", 0.2099, 0.076, 0.4136], ["H", "4e", 0.2386, 0.1369, 0.2532], ["H", "4e", 0.3632, 0.642, 0.0606], ["Pb", "4e", 0.4614, 0.1166, 0.8798], ["C", "4e", 0.0746, 0.649, 0.1755], ["C", "4e", 0.2283, 0.601, 0.084], ["C", "4e", 0.3394, 0.529, 0.1788], ["O", "4e", 0.335, 0.0394, 0.6093], ["O", "4e", 0.4346, 0.5383, 0.3275], ["Br", "4e", 0.0429, 0.5981, 0.6255], ["Br", "4e", 0.3917, 0.2477, 0.6317]], "relaxed_in": "r²SCAN+rVV10", "starting_structure": "a measured one from the Crystallography Open Database"}, "values": {"r²SCAN_gap_without_the_coupling_eV": 2.81, "r²SCAN_gap_with_the_coupling_eV": 2.26, "valence_top_at": "zone-boundary point k = (0.5, 0, 0)", "conduction_bottom_at": "zone-boundary point k = (0.5, 0, 0)", "valence_spin_splitting_meV": 0, "valence_spin_splitting_coefficient_α_eV_Å": 0, "conduction_spin_splitting_meV": 0, "conduction_spin_splitting_coefficient_α_eV_Å": 0}, "ground_state": {"method": "r²SCAN+rVV10", "program": "dft", "energy_above_hull_meV_per_atom": 86, "magnetic_order": "none"}, "notes_on_the_results": {"notes": ["Without the coupling, neither edge is a threefold level that lies clear of the other bands, so no split-off energy is given."]}, "run_times": {"this_property": ["r²SCAN single point, 2 runs (64 atoms): 12 s (12 k-points) and 15 s (56 k-points) on 16 vCPUs (AMD EPYC).", "r²SCAN single point with band energies, 2 runs (64 atoms, 12 k-points): 11 s (bands at 5 k-points) and 26 s (bands at 45 k-points) on 16 vCPUs (AMD EPYC).", "r²SCAN+SOC single point with band energies (64 atoms, 12 k-points, with a search for the band edges over many further k-points): 49 s on 16 vCPUs (AMD EPYC).", "Together these used 30 vCPU-minutes."]}}